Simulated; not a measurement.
{"formula": "Ag4Sn3Se8", "space_group": "R-3m", "property": "band gap", "method": {"name": "HSE06, without phonons or spin–orbit coupling, but for the values that name the coupling", "program": "dft", "known_error": "In our tests HSE06 closed several narrow gaps, of up to 0.3 eV, and an optical one of 0.75 eV. A zero can also be false where the real crystal has a lower symmetry."}, "notes": ["The calculation keeps the crystal's symmetry, so it could miss a gap that needs orbitals or charges to order, or atoms to pair.", "The remaining notes are on the crystal's structure and ground state.", "r²SCAN+rVV10 puts Cu's and Ag's filled d levels too high, so such a compound's gap is typically 0.6 to 1.1 eV too narrow, and can close."], "structure": {"cell": {"a": 7.9, "c": 20.408}, "sites": [["Ag", "3a", 0, 0, 0], ["Ag", "3b", 0, 0, 0.5], ["Ag", "6c", 0, 0, 0.3665], ["Sn", "9d", 0.5, 0, 0.5], ["Se", "6c", 0, 0, 0.2424], ["Se", "18h", 0.1559, 0.8441, 0.0886]], "relaxed_in": "r²SCAN+rVV10", "starting_structure": "a calculated one from the Alexandria database"}, "values": {"band_gap_eV": 0.0, "band_gap_with_spin_orbit_eV": 0.0}, "ground_state": {"method": "r²SCAN+rVV10", "program": "dft", "energy_above_hull_meV_per_atom": 27, "band_gap_eV": 0.0, "band_gap_with_spin_orbit_eV": 0.0, "magnetic_order": "none"}, "notes_on_the_results": {"notes": ["The valence and conduction bands overlap, by at least 0.42 eV.", "When HSE06 is made self-consistent with spin–orbit coupling, any gap is still under 0.05 eV."]}, "run_times": {"this_property": ["HSE06 single point with band energies (15 atoms, 50 k-points, bands at 2 k-points): 2.3 min on 16 vCPUs (Intel Xeon).", "HSE06 single point (15 atoms, 50 k-points): 2.0 min on 16 vCPUs (AMD EPYC).", "HSE06+SOC single point with band energies (15 atoms, 50 k-points, bands at 1 k-point): 23 min on 16 vCPUs (Intel Xeon).", "Together these used 7.1 vCPU-hours."]}}